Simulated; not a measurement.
{"series": "Films of CuS2 (space group Pnnm) with diffuse faces", "what_changes": "the face and the current's direction", "about": "These values are gathered from the members' own records, and the series may have further members that aren't given here. A pair of members is compared in the methods that have both. The methods disagree on it if two put it in opposite orders, each by more than any stated margin, and it's otherwise too close to tell if one is within that margin. Signs are counted likewise. A percentage is null where the mean size is within the margin. Agreement between methods doesn't show that they're right.", "quantities": [{"quantity": "the resistivity at 10 nm and 295 K, in µΩ cm", "methods_and_checks": ["Plane-wave PAW DFT, on perfect crystals, each at its functional's own 0 K lattice. Each film or square line is a flawless single crystal at 295 K, with the bulk's bands, and with walls that are assumed to scatter every electron diffusely. Grain boundaries, liners, surface states and confinement are left out, so the narrowest widths only show that model's limit. It's solved in the relaxation-time approximation, in which each state takes the transport time of the nearest patch of the Fermi surface in the bulk's full Boltzmann solution for scattering by phonons. A mean is over 192 evenly spread orientations, as for long grains in series. This model passed its lab check on elemental metals' films. With diffuse faces the main method differed from 16 measured rises in resistivity of thin single-crystal films, of 6 elemental metals and nearly all from one laboratory, by 39% on average (12 too low), where our limit for passing is 50%, and gave about half of the one magnet's. It differed from 12 less certain values by a factor of 1.5 on average. An earlier study of this model missed a stricter limit on more films. Lines are unchecked. No compound has a firm check. The indices count a conventional cell whose a, b and c are 4.71, 5.81 and 3.59 Å."], "members": [{"member": "(001), with the current along [100]", "r²SCAN": 21.9, "PBEsol": 20.0, "RPBE": 28.0}, {"member": "(001), with the current at right angles to [100]", "r²SCAN": 31.3, "PBEsol": 28.6, "RPBE": 40.6}, {"member": "(100), with the current along [001]", "r²SCAN": 32.5, "PBEsol": 29.2, "RPBE": 40.4}, {"member": "(100), with the current at right angles to [001]", "r²SCAN": 32.8, "PBEsol": 29.9, "RPBE": 42.1}, {"member": "(010), with the current along [001]", "r²SCAN": 27.6, "PBEsol": 24.4, "RPBE": 35.5}, {"member": "(010), with the current at right angles to [001]", "r²SCAN": 20.2, "PBEsol": 18.4, "RPBE": 26.3}, {"member": "(110), with the current along [001]", "r²SCAN": 31.1, "PBEsol": 27.8, "RPBE": 39.1}, {"member": "(110), with the current at right angles to [001]", "r²SCAN": 30.0, "PBEsol": 27.5, "RPBE": 38.2}, {"member": "(101), with the current along [010]", "r²SCAN": 31.5, "PBEsol": 28.7, "RPBE": 41.0}, {"member": "(101), with the current at right angles to [010]", "r²SCAN": 24.5, "PBEsol": 22.3, "RPBE": 31.4}, {"member": "(011), with the current along [100]", "r²SCAN": 21.5, "PBEsol": 19.6, "RPBE": 27.7}, {"member": "(011), with the current at right angles to [100]", "r²SCAN": 33.1, "PBEsol": 30.1, "RPBE": 42.3}, {"member": "(111), with the current along [10-1]", "r²SCAN": 24.5, "PBEsol": 22.3, "RPBE": 31.3}, {"member": "(111), with the current at right angles to [10-1]", "r²SCAN": 32.8, "PBEsol": 30.0, "RPBE": 41.9}], "agreement": {"margin": 0.3, "all methods": {"on_each_member's_sign": {"agree": 14, "disagree": 0}, "on_each_pair's_order": {"agree": 79, "disagree": 1, "too_close_to_tell": 11}}, "PBEsol against r²SCAN": {"on_each_member's_sign": {"agree": 14, "disagree": 0}, "on_each_pair's_order": {"agree": 82, "disagree": 0, "too_close_to_tell": 9}, "mean_difference": -2.61, "mean_absolute_difference_as_percent_of_the_mean_size": 9.2, "mean_absolute_difference_in_changes_between_members_as_percent_of_their_mean_size": 11.5}, "RPBE against r²SCAN": {"on_each_member's_sign": {"agree": 14, "disagree": 0}, "on_each_pair's_order": {"agree": 80, "disagree": 1, "too_close_to_tell": 10}, "mean_difference": 7.89, "mean_absolute_difference_as_percent_of_the_mean_size": 28.0, "mean_absolute_difference_in_changes_between_members_as_percent_of_their_mean_size": 27.6}}}]}